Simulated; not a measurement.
{"formula": "NbOF3", "space_group": "P2_12_12_1", "property": "effective masses", "method": {"name": "r²SCAN without spin–orbit coupling or phonons, as the bare bands' conductivity masses, averaged over each edge's carriers at 300 K", "program": "The DFT code and BoltzTraP2 26.3.1", "known_error": "In our tests against HSE06 with spin–orbit coupling, r²SCAN's mean masses were 8% off for the electrons of 12 semiconductors and 13% off for the holes of nine, which were mostly too light."}, "notes": ["A carrier's mass is the harmonic mean over directions.", "The distance to the next band is the least at one k-point, among the states within 0.1 eV of the edge.", "Coordinates of k are in the reciprocal axes of the conventional cell.", "The remaining notes are on the crystal's structure and ground state.", "In a wide-gap oxide of Ti, V, Nb, Ta, Mo or W, the gap in r²SCAN is typically 0 to 15% below the measured edge of absorption, by our tests."], "values": {"electron_mass_mₑ": 1.7, "electron_masses_by_direction_mₑ": {"along b": 0.66, "along c": 4.5, "along a": 13}, "electron_density_of_states_mass_mₑ": 7.9, "effective_density_of_conduction_states_at_300_K_per_cm3": 5.6e+20, "conduction_bottom_at": "zone-boundary point k = (0, 0, 0.5)", "distance_to_the_next_conduction_band_eV": 0.0, "hole_mass_mₑ": 2.6, "hole_masses_by_direction_mₑ": {"along b": 0.94, "along c": 14, "along a": 48}, "hole_density_of_states_mass_mₑ": 7.3, "effective_density_of_valence_states_at_300_K_per_cm3": 5e+20, "valence_top_at": "Γ", "distance_to_the_next_valence_band_eV": 0.0}, "structure": {"cell": {"a": 4.983, "b": 5.74, "c": 9.299}, "sites": [["Nb", "4a", 0.1484, 0.0887, 0.1433], ["O", "4a", 0.0149, 0.38, 0.2425], ["F", "4a", 0.027, 0.8749, 0.7385], ["F", "4a", 0.1473, 0.6592, 0.4954], ["F", "4a", 0.2119, 0.1161, 0.5071]], "relaxed_in": "r²SCAN", "starting_structure": "a calculated one from the Materials Project"}, "ground_state": {"method": "r²SCAN", "program": "dft", "energy_above_hull_meV_per_atom": 0, "magnetic_order": "none"}, "notes_on_the_results": {"notes": ["Two bands meet at the conduction bottom."]}, "run_times": {"this_property": ["r²SCAN single point with band energies, 5 runs (20 atoms, 36 k-points): from 11 s (bands at 42 k-points) to 29 s (bands at 320 k-points) on 16 vCPUs (AMD EPYC), summing to 2.0 min.", "r²SCAN single point with band energies (20 atoms, 36 k-points, bands at 1 k-point): 14 s on 4 vCPUs (AMD EPYC).", "BoltzTraP2, band interpolation and Boltzmann transport (20 atoms, 10 bands, 447 irreducible k-points): 7 s on 4 vCPUs (AMD EPYC).", "Together these used 33 vCPU-minutes."]}}